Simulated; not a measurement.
{"formula": "Mn3Ta2Se8", "space_group": "Pbam", "property": "magnetic moments under pressure", "method": {"name": "r²SCAN, from cells of slightly less and more volume with the shape and atoms relaxed, at 0 K", "program": "dft", "known_error": "In our tests of r²SCAN on three strongly magnetic metals, the net moment's fall with pressure was within 12% of the measured one in two of them, but three times too small in YFe₂, and in 29 crystals whose d ln m/d ln V was 1 or more, another meta-GGA found no magnetic order in half, and typically differed by a factor of two in the rest."}, "notes": ["The values leave out spin–orbit coupling.", "The remaining notes are on the crystal's structure and ground state.", "Without a U, r²SCAN can turn an insulating sulfide or selenide with moments into a metal, as r²SCAN did GaV₄S₈ in our tests, though most such metals had no gap in HSE06 either.", "r²SCAN can give a metal moments that are too large, or that the real one lacks, and can choose the wrong order."], "values": {"log_moment_slope_with_log_volume": 0.36, "hydrostatic_bulk_modulus_GPa": 21.0}, "structure": {"cell": {"a": 11.19, "b": 15.518, "c": 3.484}, "sites": [["Mn", "2a", 0, 0, 0], ["Mn", "4g", 0.1487, 0.2746, 0], ["Ta", "4h", 0.1852, 0.8799, 0.5], ["Se", "4g", 0.0177, 0.8441, 0], ["Se", "4g", 0.2156, 1.0026, 0], ["Se", "4h", 0.0806, 0.3733, 0.5], ["Se", "4h", 0.2232, 0.714, 0.5]], "relaxed_in": "r²SCAN", "starting_structure": "a guess, made by putting other elements into another crystal's structure, and relaxing or resizing it with learned potentials"}, "ground_state": {"method": "r²SCAN", "program": "dft", "energy_above_hull_meV_per_atom": 63, "magnetic_order": "ferrimagnetic"}, "notes_on_the_results": {"notes": ["With 2% less and more volume (steps of 0.02 in ln V), and the shape and atoms relaxed, in the same magnetic order, the pressure changes by +0.44 and −0.40 GPa, which is a bulk modulus of 21.0 GPa. Each 1% of volume changes a by 0.60%, b by 0.28% and c by 0.11%.", "The integral of the spin density's size, which is 1.00 μB per atom, changes by −0.71% when squeezed and by +0.71% when stretched, so d ln m/d ln V is 0.36. The net moment doesn't change."]}, "run_times": {"this_property": ["r²SCAN relaxation in a fixed cell, 6 runs (26 atoms, 168 k-points, spin-polarised): from 3.1 min (3 steps) to 11 min (5 steps) on 16 vCPUs (Intel Xeon), summing to 29 min."]}}